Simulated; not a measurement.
{"formula": "YPd2Sn", "space_group": "Fm-3m", "property": "dilute substitutional solute", "of": {"solute": "Mn"}, "method": {"name": "r²SCAN supercell, relaxed in a fixed cell and corrected for its strain", "program": "dft", "known_error": "In pure non-magnetic metals, plain r²SCAN missed 22 measured heats of solution by 0.13 eV on average and up to 0.5, 32 changes of volume by 0.6 Å³ and up to 3.8, with transition metals' the worst, and 18 bindings with a vacancy by 0.07 eV and up to 0.2, and all three heats at saturation were 0.3 to 0.7 eV too high; no compound was checked."}, "notes": ["One atom of Mn took the place of one of Y or Sn or Pd in a supercell of 48 atoms that repeats every 9.5 Å, and the atoms were relaxed in the fixed cell. Each of three unlike sites was calculated.", "The values leave out spin–orbit coupling.", "The remaining notes are on the crystal's structure and ground state.", "A real form can lie above another if it is made at high pressure or temperature. DFT can also misrank two forms, as r²SCAN puts rutile above anatase, and hcp Co above bcc."], "caution": "The crystal's structure or ground state is in some doubt; see the notes after the results.", "structure": {"cell": {"a": 6.752}, "sites": [["Y", "4a", 0, 0, 0], ["Pd", "8c", 0.25, 0.25, 0.25], ["Sn", "4b", 0.5, 0.5, 0.5]], "relaxed_in": "r²SCAN", "starting_structure": "a measured one from the Crystallography Open Database"}, "values": {"heat_of_solution_from_its_element_eV": null, "heat_of_solution_at_saturation_eV": null, "change_of_volume_Å3_per_solute_atom": null}, "ground_state": {"method": "r²SCAN", "program": "dft", "energy_above_hull_meV_per_atom": 27, "magnetic_order": "none"}, "notes_on_the_results": {"notes": ["With the Mn on Sn, a check fails. One Pd lies 7.4 Å away, about as far as the supercell reaches, yet its bond to one Pd, which is 7.4 Å from the defect, goes from 3.38 to 3.65 Å. So the distortion may be that of the defect and its copies together, and a lone one's may differ. So the numbers below are only as calculated, and none counts as a value.", "Its heat of solution on Y is −0.29 eV, counted from antiferromagnetic δ-Mn (space group Im-3m, lower in r²SCAN than its usual form), so dissolving it gives off heat. That is for the growth of the host that favours the solute most, with a chemical potential, counted from the element at 0 K, of −1.80 eV for Y, in equilibrium with solid Y₃Pd₇Sn₃ (structure by analogy), solid YPdSn from the Materials Project and solid Y₁₃Pd₄₀Sn₃₁ from the Materials Project. The heat would be 0.35 eV on Sn and 0.65 eV on Pd, in the growth that favours each. So those differences needn't be site preferences. The Mn prefers the site of Y to that of Sn by 0.70 eV where the host is grown poorest in Y or Pd, and the site of Y to that of Sn by 0.58 eV where it is poorest in Sn. At saturation the heat on Y is 0.21 eV, with chemical potentials, counted from the elements at 0 K, of −0.49 eV for Mn and −1.80 eV for Y, in equilibrium with solid Y₃Pd₇Sn₃ (structure by analogy), solid YPdSn from the Materials Project, solid MnPd from the Materials Project and solid Y₁₃Pd₄₀Sn₃₁ from the Materials Project. That heat depends on how stable solid Y₃Pd₇Sn₃ really is, for which only a predicted structure was used. The higher the heat at saturation, the less dissolves.", "With the Mn on Y, relaxing moves the nearest atoms: 8 Pd by 0.29 Å inwards; 6 Sn by 0.06 Å outwards. The Mn stays on the site, and as nearest neighbours has 8 Pd at 2.63 Å and 6 Sn at 3.43 Å. By the cell's stress and the host's bulk modulus, each atom of Mn would shrink the crystal by 8.6 Å³, or 45% of a mean atom's volume. For the fixed cell's strain, 0.02 eV has been taken off its energy there. The Mn has a moment of 4.05 μB. A real solute's may fluctuate or be screened, which this calculation can't show, and its size and heat depend on it. The cell has a net moment of 4.15 μB, along the solute's.", "On Pd the Mn would change the volume by +3.6 Å³, has a moment of 4.12 μB, and has 4 Sn at 2.92 Å, 4 Y at 3.02 Å and 6 Pd at 3.16 to 3.30 Å.", "No site between the atoms was calculated. Each cell was relaxed again after the Mn had been pushed 0.3 Å off its place, so that no symmetry could hold it. That relaxation gained 0.03 eV for the lone Mn on Sn and 0.04 eV for the lone Mn on Pd, but a later run or check failed there, so the results above leave that out. A lower form may still have been missed. Zero-point motion and the entropy of vibrations are left out.", "The remaining notes are on the crystal's structure and ground state.", "The crystal lies 27 meV per atom above another structure of this formula, one built by analogy with a form of YPt₂Sn, in space group P6_3/mmc."]}, "run_times": {"this_property": ["Choice of a supercell: 2 s on 16 vCPUs (AMD EPYC).", "r²SCAN single point (4 atoms, 12×12×12 k-mesh): 5 s on 4 vCPUs (AMD EPYC 9R45).", "r²SCAN single point, 2 runs (4 atoms, 12×12×12 k-mesh): 7 s each on 4 vCPUs (AMD EPYC).", "r²SCAN single point, 10 runs (48 atoms, spin-polarised): from 34 s (18 k-points) to 6.3 min (144 k-points) on 16 vCPUs, summing to 28 min.", "r²SCAN relaxation in a fixed cell, 14 runs (48 atoms, 18 k-points): from 31 s (5 steps) to 3.6 min (spin-polarised, 10 steps) on 16 vCPUs, summing to 20 min.", "Together these used 13 vCPU-hours.", "Its runs, timed or not, include those on the perfect crystal, but not any shared ones behind its elements' energies and its competing phases."]}}